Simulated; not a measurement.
{"formula": "HgS0.619Te0.381", "space_group": "P3_221", "property": "random alloy", "of": {"alloy": "HgS1-xTex", "x": 0.381}, "method": {"name": "r²SCAN+rVV10 on a special quasirandom cell of 84 atoms, at 0 K and without the entropy of mixing; the gap is HSE06's without spin–orbit coupling, self-consistent on one k-point, plus what a dense mesh adds in the end members, and with degenerate band edges averaged", "program": "The DFT code, and icet 4.0 for the arrangement", "known_error": "In our tests on 150 semiconductors to which it gave 1 to 4 eV, HSE06 missed the measured gap by 0.3 eV on average, and was up to about 1 eV too narrow in ionic ones; in 15 alloys, mostly of tetrahedral semiconductors, its bowing was 0.2 eV off on average."}, "notes": ["The gap with spin–orbit coupling is HSE06's, less the 0.02 eV that the coupling takes from the end members' gaps in r²SCAN+rVV10, in proportion.", "The distances are means over each shared site's 2 nearest atoms."], "values": {"band_gap_eV": 1.56, "band_gap_with_spin_orbit_eV": 1.54, "gap_type": "indirect", "valence_top_at": "A", "conduction_bottom_at": "Γ", "least_direct_gap_eV": 1.73, "gaps_to_the_conduction_edge_at_other_points_eV": {"M": 1.95}, "bowing_at_this_x_eV": 0.89, "end_members_gaps_in_this_structure_eV": {"HgS": 2.21, "HgTe": 0.96}, "mixing_energy_meV_per_atom": 26.1, "interaction_parameter_eV_per_shared_site": 0.221, "formation_energy_eV_per_atom": -0.182, "density_g_per_cm3": 8.3, "volume_Å3_per_atom": 26.9, "volume_above_vegards_law_percent": 2.1, "mean_nearest_neighbour_distances_Å": {"Hg–S": 2.41, "Hg–Te": 2.67}}, "structure": {"cell": {"a": 4.358, "c": 9.815}, "sites": [["Hg", "3a", 0.2915, 0, "2/3"], [{"S": 0.619, "Te": 0.381}, "3b", 0.4997, 0, "1/6"]], "relaxed_in": "r²SCAN+rVV10", "starting_structure": "one between the relaxed HgS and HgTe, both begun in the structure of HgS, which is a measured one from the Crystallography Open Database"}, "ground_state": {"method": "r²SCAN+rVV10", "program": "dft", "energy_above_hull_meV_per_atom": 29}, "notes_on_the_results": {"notes": ["The bowing is of the gap from A to Γ, which is 2.27 eV in HgS and 0.96 in HgTe.", "The structure is the supercell's average, in HgS's symmetry, and the atoms lie up to 0.33 Å from its sites. A learned potential took the relaxation's first steps, and DFT finished it.", "The formation energy is relative to solid Hg, orthorhombic S₈ and trigonal Te."]}, "run_times": {"this_property": ["r²SCAN+rVV10 single point, 2 runs (6 atoms): 3 s (50 k-points) and 11 s (81 k-points, spin-polarised) on 4 vCPUs.", "r²SCAN+rVV10 relaxation (6 atoms, 81 k-points, 7 steps): 7 s on 4 vCPUs (AMD EPYC 9R45).", "r²SCAN+rVV10 relaxation (6 atoms, 300 k-points, 4 steps): 8 s on 16 vCPUs (Intel Xeon).", "r²SCAN+rVV10 single point with band energies, 3 runs (6 atoms, 72 k-points): from 4 s (bands at 20 k-points) to 17 s (bands at 69 k-points) on 4 vCPUs, summing to 25 s.", "r²SCAN+rVV10+SOC single point with band energies (6 atoms, 50 k-points, bands at 10 k-points): 6 s on 4 vCPUs (AMD EPYC).", "The learned potential PET-MAD, first guess at the structure, which DFT may not use (6 atoms): 12 s on 4 vCPUs (AMD EPYC).", "r²SCAN+rVV10 single point, 4 runs (6 atoms): from 10 s (75 k-points, spin-polarised) to 15 s (112 k-points) on 4 vCPUs (AMD EPYC), summing to 46 s.", "r²SCAN+rVV10 relaxation, 2 runs (6 atoms): 16 s (75 k-points, 7 steps) and 18 s (144 k-points, 6 steps) on 4 vCPUs (AMD EPYC).", "r²SCAN+rVV10 relaxation, 2 runs: 7 s (6 atoms, 243 k-points, 2 steps) and 2.8 min (84 atoms, 2×2×2 k-mesh, 7 steps) on 16 vCPUs (AMD EPYC).", "r²SCAN+rVV10 single point with band energies, 6 runs (6 atoms): from 6 s (14 k-points, bands at 6 k-points) to 25 s (144 k-points, bands at 113 k-points) on 4 vCPUs (AMD EPYC), summing to 71 s.", "r²SCAN+rVV10 single point with band energies (84 atoms, 1 k-point, bands at 7 k-points): 57 s on 16 vCPUs (AMD EPYC).", "The learned potential PET-MAD, relaxations of the shaken end members, with the choice of their supercell (84 atoms): 64 s on 4 vCPUs (AMD EPYC).", "HSE06 single point with band energies, 4 runs (6 atoms, bands at 6 k-points): from 22 s (14 k-points) to 48 s (108 k-points) on 16 vCPUs (AMD EPYC), summing to 2.2 min.", "icet and the learned potential PET-MAD, search for a special quasirandom structure, and its relaxation to start DFT from (84 atoms): 53 s on 4 vCPUs (AMD EPYC).", "r²SCAN+rVV10+SOC single point with band energies, 2 runs (6 atoms, 14 k-points, bands at 6 k-points): 12 to 19 s each on 4 vCPUs (AMD EPYC).", "HSE06 single point with unfolded bands (84 atoms, 1 k-point, bands at 4 k-points): 43 min on 32 vCPUs (AMD EPYC).", "Together these used 25 vCPU-hours.", "Of these, the runs added for a random alloy's supercell (methods run: r²SCAN+rVV10, a learned potential, HSE06, r²SCAN+rVV10+SOC) used 25 vCPU-hours.", "A calculation may also rest on runs that weren't added for it.", "Its runs, timed or not, include those on its pure end members."]}}